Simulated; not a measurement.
{"formula": "Rb2BiHBr6", "space_group": "Cm", "property": "electric field gradients and quadrupole couplings", "method": {"name": "r²SCAN+rVV10", "program": "dft", "known_error": "In our tests on 74 crystals, 83 quadrupole couplings of various elements lay typically 10% from the measured ones, and within 25% four times in five, though small ones can be far off."}, "notes": ["The gradients are for atoms at rest. Vzz is the tensor's principal value of largest size. A coupling is the size of eQVzz/h, for the isotope's tabulated quadrupole moment Q (Stone, IAEA, INDC(NDS)-0833, 2021, and for Bi arXiv:2503.19488). A site's number counts its element's sites in the structure's order. The gradients are calculated with harder PAW data than usual, which can change the gradients at elements other than Bi by about a tenth.", "Spin–orbit coupling is left out, which can move the gradients at and beside Bi. In our tests it moved some heavy elements' by next to nothing, and Bi's in Bi₂Se₃ by over half.", "Our tests had no ²H.", "The remaining notes are on the crystal's structure and ground state.", "Without spin–orbit coupling, the gap in r²SCAN+rVV10 of a compound of Pb, Bi or Po can be far wider than the real one, as it is in PbTe and Bi₂Te₃.", "With spin–orbit coupling a gap in r²SCAN+rVV10 is usually too narrow, so it needn't be nearer the real one than the gap without."], "values": {"sites": {"Rb": {"Vzz_1e21_V_per_m2": 1.33, "asymmetry": 0.48, "isotope": "87Rb", "quadrupole_coupling_size_MHz": 4.31, "highest_NQR_line_MHz": 2.24}, "Bi": {"Vzz_1e21_V_per_m2": -6.07, "asymmetry": 0.28, "Vzz_axis": "at 38° to its shortest bond (to Br)", "isotope": "209Bi", "quadrupole_coupling_size_MHz": 62.0, "highest_NQR_line_MHz": 10.3}, "H": {"Vzz_1e21_V_per_m2": 0.66, "asymmetry": 0.01, "isotope": "2H", "quadrupole_coupling_size_MHz": 0.046, "highest_NQR_line_MHz": 0.034}, "Br1": {"Vzz_1e21_V_per_m2": 31.3, "asymmetry": 0.12, "isotope": "79Br", "quadrupole_coupling_size_MHz": 234, "highest_NQR_line_MHz": 117}, "Br2": {"Vzz_1e21_V_per_m2": 30.3, "asymmetry": 0.08, "isotope": "79Br", "quadrupole_coupling_size_MHz": 226, "highest_NQR_line_MHz": 113}, "Br3": {"Vzz_1e21_V_per_m2": 35.6, "asymmetry": 0.28, "isotope": "79Br", "quadrupole_coupling_size_MHz": 266, "highest_NQR_line_MHz": 135}, "Br4": {"Vzz_1e21_V_per_m2": 30.3, "asymmetry": 0.01, "isotope": "79Br", "quadrupole_coupling_size_MHz": 226, "highest_NQR_line_MHz": 113}, "Br5": {"Vzz_1e21_V_per_m2": 17.6, "asymmetry": 0.06, "isotope": "79Br", "quadrupole_coupling_size_MHz": 131, "highest_NQR_line_MHz": 65.8}}}, "structure": {"cell": {"a": 10.452, "b": 11.938, "c": 7.254, "beta": 133.65}, "sites": [["Rb", "4b", 0, 0.2487, 0], ["Bi", "2a", 0.0203, 0, 0.5215], ["H", "2a", 0.7201, 0, 0.8007], ["Br", "2a", 0.1846, 0, 0.3542], ["Br", "2a", 0.3259, 0, 0.0178], ["Br", "2a", 0.66, 0, 0.9527], ["Br", "2a", 0.7805, 0, 0.6196], ["Br", "4b", 0.0004, 0.2391, 0.502]], "relaxed_in": "r²SCAN+rVV10", "starting_structure": "a calculated one from the Alexandria database"}, "ground_state": {"method": "r²SCAN+rVV10", "program": "dft", "energy_above_hull_meV_per_atom": 23, "magnetic_order": "none"}, "notes_on_the_results": {"notes": ["By Löwdin's projections, Bi's p orbital along the axis of Vzz holds 0.70 electrons, and the two across it 0.69 each on average. These counts move charge from anions to cations, so they compare only between sites with like neighbours, and to about 0.03 electron. In our tests an imbalance of under 0.2 electron followed the gradient poorly."]}, "run_times": {"this_property": ["r²SCAN+rVV10 single point with electric field gradients (10 atoms, 5×5×5 k-mesh, 800 eV cutoff): 43 s on 16 vCPUs (Intel Xeon).", "r²SCAN+rVV10 single point (10 atoms, 5×5×5 k-mesh): 17 s on 16 vCPUs (Intel Xeon).", "Together these used 16 vCPU-minutes."]}}